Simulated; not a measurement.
{"material": "monolayer BiOI on Pt(111)", "family": "contacts to monolayer semiconductors", "design": {"channel": "BiOI", "contact": "Pt", "face": null}, "system": "monolayer BiOI on Pt(111)", "channel": "BiOI", "contact": "Pt", "contact_structure": "fcc", "contact_face": "(111)", "method": "One unstrained sheet on a slab of the contact, relaxed in r²SCAN+rVV10 by our DFT code, with 0.1 eV of Gaussian smearing, from a structure that the learned potential PET-MAD had chosen and relaxed. The Fermi level and the electrostatic potential are from r²SCAN+rVV10 single points in our DFT code. The work of separation is from r²SCAN+rVV10 single points on the whole and its two parts, in our DFT code. The free sheet's HSE06 band edges, from our DFT code, with spin–orbit shifts from HSE06 runs with and without the coupling in our DFT code, are placed by the electrostatic potential at the sheet's innermost atoms. The values are the cells' weighted mean. The check against measurements used spin–orbit shifts from r²SCAN+rVV10 in VASP, and wasn't repeated with the shifts that are used here.", "check_against_measurements": {"summary": "Against published spectra of 18 monolayers on clean conductors (such as those of Bruix et al.), hole barriers were 0.20 eV off (root mean square, and 0.64 at worst), and the change from one channel to another 0.13 eV off, while three monolayer transistors' electron barriers (Xing et al. and Liu et al.) were 0.16 to 0.63 eV under the calculated ones. The change from one contact to another is much less sure: in those spectra it was 0.23 eV off, no better than predicting no change (0.20), and in devices, mostly of thicker flakes that were calculated as one sheet, it was 0.34 eV off against 0.42, a gain that rests on one laboratory's series, with only 5 of 14 large calculated changes measured at half their size or more. One more measured contact gave no result, as its relaxation didn't settle. A later comparison, with one spectrum each of MoSSe, WSSe, PtTe₂, phosphorene, arsenene and PbI₂ (such as that of Sakano et al.), was worse: their hole barriers were 0.38 eV off (0.73 for phosphorene), and a change of channel 0.41 eV, against 0.73 for predicting none. Beyond those, only the dichalcogenides of Mo and W, PtSe₂, InSe and GaSe were compared. The other properties, the metallic compounds and most of the other contacts weren't.", "properties": {"electron barrier": {"bar": "missed, with an error of 0.23 eV in a change of contact in spectra, against 0.20 for predicting no change, though it met the bar in devices and, over all the spectra, for a change of channel", "least_change_taken_as_resolved": "0.45 eV"}, "hole barrier": {"bar": "missed, with an error of 0.23 eV in a change of contact in spectra, against 0.20 for predicting no change, though it met the bar in devices and, over all the spectra, for a change of channel", "least_change_taken_as_resolved": "0.45 eV"}}, "failed": {"a barrier's change between two contacts, against spectra": "an error in a change of 0.23 eV, against a bar of 0.40 and 0.20 for predicting no change, though it beat that against devices"}}, "limits": "This is an ideal, clean and static contact to an undoped sheet, unlike a metal that is evaporated straight onto one. The free sheet's edges are moved rigidly, which leaves out the contact's screening of the gap and the mixing of their states. Barriers read from transistors can be far lower. Only pure Fe, Co and Ni have spin, and no charge density wave is looked for, though a contact's free top layer can relax into one. The sheet can shift one thin slab's work function by up to about 0.3 eV.", "caution": "Some of these results are doubtful; see the notes after them.", "definitions": "The electron barrier is the sheet's conduction edge less the Fermi level, and the hole barrier the Fermi level less its valence edge. The spacing is between the two facing planes of atoms. The work of separation parts the two without letting either relax.", "free_sheet": {"structure": "matlockite type", "lattice_A": [3.984, 3.984], "ionisation_energy_eV": 6.767, "electron_affinity_eV": 4.824}, "values": {"electron_barrier_eV": -0.204, "hole_barrier_eV": 2.147, "work_function_of_slab_underside_eV": 5.834, "vacuum_level_change_on_adding_sheet_eV": -1.172, "rigid_work_of_separation_J_per_m2": 0.623, "spacing_between_outer_planes_A": 2.762}, "cells": [{"contact_thickness": "4 planes", "contact_strains": [0.0152, -0.0231], "area_A2": 79.38, "weight": 0.5, "values": {"electron_barrier_eV": -0.19, "hole_barrier_eV": 2.134, "work_function_of_slab_underside_eV": 5.84, "vacuum_level_change_on_adding_sheet_eV": -1.165, "rigid_work_of_separation_J_per_m2": 0.619, "spacing_between_outer_planes_A": 2.775}, "largest_force_eV_per_A": 0.031, "structure_from_learned_potential": {"cell_A": [[3.984, 3.984, 0.0], [-11.953, 7.969, 0.0], [0.0, 0.0, 30.011]], "symbols": ["Bi", "I", "Bi", "O", "O", "I", "Bi", "I", "Bi", "O", "O", "I", "Bi", "I", "Bi", "O", "O", "I", "Bi", "I", "Bi", "O", "O", "I", "Bi", "I", "Bi", "O", "O", "I", "Pt", "Pt", "Pt", "Pt", "Pt", "Pt", "Pt", "Pt", "Pt", "Pt", "Pt", "Pt", "Pt", "Pt", "Pt", "Pt", "Pt", "Pt", "Pt", "Pt", "Pt", "Pt", "Pt", "Pt", "Pt", "Pt", "Pt", "Pt", "Pt", "Pt", "Pt", "Pt", "Pt", "Pt", "Pt", "Pt", "Pt", "Pt", "Pt", "Pt", "Pt", "Pt", "Pt", "Pt", "Pt", "Pt", "Pt", "Pt"], "positions_A": [[-4.951, 11.657, 21.136], [-2.963, 13.642, 23.011], [-2.962, 13.648, 18.69], [-4.954, 13.642, 19.901], [-2.964, 11.652, 19.899], [-4.972, 11.632, 16.719], [-0.97, 7.67, 21.144], [1.022, 9.656, 23.008], [1.018, 9.662, 18.705], [-0.967, 9.658, 19.904], [1.023, 7.663, 19.9], [-1.016, 7.691, 16.746], [-0.981, 11.656, 21.139], [1.022, 13.64, 23.008], [1.019, 13.633, 18.699], [-0.973, 13.644, 19.899], [1.019, 11.65, 19.9], [-0.966, 11.691, 16.711], [3.016, 3.673, 21.14], [5.004, 5.674, 23.007], [4.992, 5.675, 18.701], [3.014, 5.672, 19.902], [5.008, 3.68, 19.897], [3.061, 3.685, 16.712], [3.015, 7.671, 21.145], [5.005, 9.658, 23.007], [5.006, 9.66, 18.707], [3.011, 9.659, 19.902], [5.006, 7.67, 19.902], [3.034, 7.62, 16.739], [-7.286, 9.293, 13.882], [-4.63, 8.616, 13.963], [-9.272, 7.302, 13.971], [-6.62, 6.628, 13.878], [-3.955, 5.966, 13.884], [-1.305, 5.311, 13.879], [1.342, 4.651, 13.874], [-5.944, 3.978, 13.958], [-3.297, 3.317, 13.88], [-0.64, 2.66, 13.966], [2.004, 1.991, 13.873], [0.007, -0.008, 13.964], [-6.862, 10.847, 11.592], [-8.19, 6.198, 11.592], [-8.854, 8.854, 11.592], [-6.198, 8.19, 11.592], [-3.542, 7.526, 11.592], [-0.885, 6.862, 11.592], [-2.214, 2.214, 11.592], [-5.534, 5.534, 11.592], [-2.878, 4.87, 11.592], [-0.221, 4.206, 11.592], [2.435, 3.542, 11.592], [0.443, 1.55, 11.592], [-10.404, 8.412, 9.32], [-7.748, 7.748, 9.32], [-8.412, 10.404, 9.32], [-5.755, 9.74, 9.32], [-7.084, 5.091, 9.32], [-4.427, 4.427, 9.32], [-1.771, 3.763, 9.32], [-5.091, 7.084, 9.32], [-2.435, 6.419, 9.32], [0.221, 5.755, 9.32], [-1.107, 1.107, 9.32], [0.885, 3.099, 9.32], [1.992, 1.992, 7.0], [-7.305, 9.297, 7.0], [0.0, 0.0, 7.0], [-9.297, 7.305, 7.0], [-6.641, 6.641, 7.0], [-3.984, 5.977, 7.0], [-1.328, 5.313, 7.0], [-4.648, 8.633, 7.0], [-5.977, 3.984, 7.0], [-3.32, 3.32, 7.0], [-0.664, 2.656, 7.0], [1.328, 4.648, 7.0]]}, "structure_after_dft": {"cell_A": [[3.984, 3.984, 0.0], [-11.953, 7.969, 0.0], [0.0, 0.0, 30.011]], "symbols": ["Bi", "I", "Bi", "O", "O", "I", "Bi", "I", "Bi", "O", "O", "I", "Bi", "I", "Bi", "O", "O", "I", "Bi", "I", "Bi", "O", "O", "I", "Bi", "I", "Bi", "O", "O", "I", "Pt", "Pt", "Pt", "Pt", "Pt", "Pt", "Pt", "Pt", "Pt", "Pt", "Pt", "Pt", "Pt", "Pt", "Pt", "Pt", "Pt", "Pt", "Pt", "Pt", "Pt", "Pt", "Pt", "Pt", "Pt", "Pt", "Pt", "Pt", "Pt", "Pt", "Pt", "Pt", "Pt", "Pt", "Pt", "Pt", "Pt", "Pt", "Pt", "Pt", "Pt", "Pt", "Pt", "Pt", "Pt", "Pt", "Pt", "Pt"], "positions_A": [[-4.95, 11.659, 21.046], [-2.962, 13.645, 22.899], [-2.956, 13.652, 18.604], [-4.954, 13.645, 19.822], [-2.963, 11.653, 19.823], [-4.97, 11.64, 16.731], [-0.968, 7.668, 21.035], [1.024, 9.658, 22.886], [1.019, 9.666, 18.591], [-0.965, 9.66, 19.814], [1.023, 7.664, 19.803], [-0.999, 7.682, 16.715], [-0.976, 11.652, 21.043], [1.027, 13.641, 22.892], [1.019, 13.639, 18.596], [-0.969, 13.648, 19.82], [1.02, 11.652, 19.811], [-0.97, 11.694, 16.72], [3.013, 3.679, 21.042], [5.003, 5.681, 22.892], [5.0, 5.673, 18.593], [3.015, 5.675, 19.809], [5.009, 3.686, 19.819], [3.055, 3.685, 16.714], [3.015, 7.671, 21.035], [5.003, 9.663, 22.886], [5.012, 9.659, 18.591], [3.01, 9.659, 19.803], [5.007, 7.674, 19.813], [3.032, 7.634, 16.709], [-7.302, 9.297, 13.912], [-4.647, 8.618, 13.97], [-9.287, 7.306, 13.979], [-6.633, 6.634, 13.923], [-3.975, 5.966, 13.928], [-1.332, 5.315, 13.925], [1.322, 4.661, 13.917], [-5.968, 3.984, 13.966], [-3.316, 3.319, 13.931], [-0.662, 2.661, 13.973], [1.986, 1.996, 13.919], [-0.008, -0.005, 13.972], [-6.862, 10.847, 11.635], [-8.19, 6.198, 11.635], [-8.854, 8.854, 11.635], [-6.198, 8.19, 11.635], [-3.542, 7.526, 11.635], [-0.885, 6.862, 11.635], [-2.214, 2.214, 11.635], [-5.534, 5.534, 11.635], [-2.878, 4.87, 11.635], [-0.221, 4.206, 11.635], [2.435, 3.542, 11.635], [0.443, 1.55, 11.635], [-10.404, 8.412, 9.375], [-7.748, 7.748, 9.375], [-8.412, 10.404, 9.375], [-5.755, 9.74, 9.375], [-7.084, 5.091, 9.375], [-4.427, 4.427, 9.375], [-1.771, 3.763, 9.375], [-5.091, 7.084, 9.375], [-2.435, 6.419, 9.375], [0.221, 5.755, 9.375], [-1.107, 1.107, 9.375], [0.885, 3.099, 9.375], [1.992, 1.992, 7.08], [-7.305, 9.297, 7.08], [0.0, 0.0, 7.08], [-9.297, 7.305, 7.08], [-6.641, 6.641, 7.08], [-3.984, 5.977, 7.08], [-1.328, 5.313, 7.08], [-4.648, 8.633, 7.08], [-5.977, 3.984, 7.08], [-3.32, 3.32, 7.08], [-0.664, 2.656, 7.08], [1.328, 4.648, 7.08]]}}, {"contact_thickness": "5 planes", "contact_strains": [0.0152, -0.0231], "area_A2": 79.38, "weight": 0.5, "values": {"electron_barrier_eV": -0.217, "hole_barrier_eV": 2.16, "work_function_of_slab_underside_eV": 5.827, "vacuum_level_change_on_adding_sheet_eV": -1.178, "rigid_work_of_separation_J_per_m2": 0.628, "spacing_between_outer_planes_A": 2.749}, "largest_force_eV_per_A": 0.034, "structure_from_learned_potential": {"cell_A": [[3.984, 3.984, 0.0], [-11.953, 7.969, 0.0], [0.0, 0.0, 32.319]], "symbols": ["Bi", "I", "Bi", "O", "O", "I", "Bi", "I", "Bi", "O", "O", "I", "Bi", "I", "Bi", "O", "O", "I", "Bi", "I", "Bi", "O", "O", "I", "Bi", "I", "Bi", "O", "O", "I", "Pt", "Pt", "Pt", "Pt", "Pt", "Pt", "Pt", "Pt", "Pt", "Pt", "Pt", "Pt", "Pt", "Pt", "Pt", "Pt", "Pt", "Pt", "Pt", "Pt", "Pt", "Pt", "Pt", "Pt", "Pt", "Pt", "Pt", "Pt", "Pt", "Pt", "Pt", "Pt", "Pt", "Pt", "Pt", "Pt", "Pt", "Pt", "Pt", "Pt", "Pt", "Pt", "Pt", "Pt", "Pt", "Pt", "Pt", "Pt", "Pt", "Pt", "Pt", "Pt", "Pt", "Pt", "Pt", "Pt", "Pt", "Pt", "Pt", "Pt"], "positions_A": [[-4.951, 11.656, 23.442], [-2.963, 13.641, 25.319], [-2.962, 13.647, 20.995], [-4.953, 13.642, 22.208], [-2.963, 11.651, 22.206], [-4.971, 11.633, 19.025], [-0.97, 7.67, 23.451], [1.022, 9.656, 25.314], [1.019, 9.661, 21.011], [-0.967, 9.658, 22.211], [1.023, 7.663, 22.207], [-1.017, 7.691, 19.051], [-0.982, 11.656, 23.446], [1.023, 13.64, 25.314], [1.019, 13.633, 21.006], [-0.972, 13.644, 22.205], [1.019, 11.65, 22.207], [-0.967, 11.692, 19.016], [3.017, 3.672, 23.447], [5.004, 5.674, 25.314], [4.992, 5.674, 21.007], [3.014, 5.671, 22.208], [5.008, 3.68, 22.204], [3.063, 3.684, 19.016], [3.015, 7.671, 23.451], [5.005, 9.658, 25.314], [5.006, 9.66, 21.013], [3.011, 9.659, 22.208], [5.006, 7.669, 22.209], [3.034, 7.619, 19.044], [-7.288, 9.294, 16.188], [-4.632, 8.617, 16.268], [-9.274, 7.303, 16.279], [-6.622, 6.629, 16.183], [-3.956, 5.967, 16.189], [-1.307, 5.312, 16.184], [1.341, 4.652, 16.179], [-5.946, 3.979, 16.263], [-3.298, 3.318, 16.185], [-0.642, 2.661, 16.271], [2.002, 1.992, 16.179], [0.005, -0.006, 16.27], [-6.862, 10.847, 13.893], [-8.19, 6.198, 13.893], [-8.854, 8.854, 13.893], [-6.198, 8.19, 13.893], [-3.542, 7.526, 13.893], [-0.885, 6.862, 13.893], [-2.214, 2.214, 13.893], [-5.534, 5.534, 13.893], [-2.878, 4.87, 13.893], [-0.221, 4.206, 13.893], [2.435, 3.542, 13.893], [0.443, 1.55, 13.893], [-10.404, 8.412, 11.614], [-7.748, 7.748, 11.614], [-8.412, 10.404, 11.614], [-5.755, 9.74, 11.614], [-7.084, 5.091, 11.614], [-4.427, 4.427, 11.614], [-1.771, 3.763, 11.614], [-5.091, 7.084, 11.614], [-2.435, 6.419, 11.614], [0.221, 5.755, 11.614], [-1.107, 1.107, 11.614], [0.885, 3.099, 11.614], [1.992, 1.992, 9.326], [-7.305, 9.297, 9.326], [0.0, 0.0, 9.326], [-9.297, 7.305, 9.326], [-6.641, 6.641, 9.326], [-3.984, 5.977, 9.326], [-1.328, 5.313, 9.326], [-4.648, 8.633, 9.326], [-5.977, 3.984, 9.326], [-3.32, 3.32, 9.326], [-0.664, 2.656, 9.326], [1.328, 4.648, 9.326], [2.435, 3.542, 7.0], [-6.862, 10.847, 7.0], [0.443, 1.55, 7.0], [-8.854, 8.854, 7.0], [-6.198, 8.19, 7.0], [-3.542, 7.526, 7.0], [-0.885, 6.862, 7.0], [-8.19, 6.198, 7.0], [-5.534, 5.534, 7.0], [-2.878, 4.87, 7.0], [-0.221, 4.206, 7.0], [-2.214, 2.214, 7.0]]}, "structure_after_dft": {"cell_A": [[3.984, 3.984, 0.0], [-11.953, 7.969, 0.0], [0.0, 0.0, 32.319]], "symbols": ["Bi", "I", "Bi", "O", "O", "I", "Bi", "I", "Bi", "O", "O", "I", "Bi", "I", "Bi", "O", "O", "I", "Bi", "I", "Bi", "O", "O", "I", "Bi", "I", "Bi", "O", "O", "I", "Pt", "Pt", "Pt", "Pt", "Pt", "Pt", "Pt", "Pt", "Pt", "Pt", "Pt", "Pt", "Pt", "Pt", "Pt", "Pt", "Pt", "Pt", "Pt", "Pt", "Pt", "Pt", "Pt", "Pt", "Pt", "Pt", "Pt", "Pt", "Pt", "Pt", "Pt", "Pt", "Pt", "Pt", "Pt", "Pt", "Pt", "Pt", "Pt", "Pt", "Pt", "Pt", "Pt", "Pt", "Pt", "Pt", "Pt", "Pt", "Pt", "Pt", "Pt", "Pt", "Pt", "Pt", "Pt", "Pt", "Pt", "Pt", "Pt", "Pt"], "positions_A": [[-4.946, 11.661, 23.32], [-2.96, 13.647, 25.172], [-2.952, 13.655, 20.878], [-4.952, 13.647, 22.095], [-2.961, 11.654, 22.096], [-4.97, 11.64, 19.003], [-0.965, 7.669, 23.309], [1.026, 9.658, 25.16], [1.022, 9.667, 20.863], [-0.962, 9.661, 22.088], [1.025, 7.664, 22.076], [-1.003, 7.684, 18.987], [-0.974, 11.652, 23.317], [1.029, 13.642, 25.166], [1.021, 13.637, 20.869], [-0.967, 13.65, 22.094], [1.023, 11.654, 22.084], [-0.966, 11.7, 18.99], [3.014, 3.679, 23.315], [5.005, 5.682, 25.165], [5.0, 5.674, 20.866], [3.017, 5.676, 22.081], [5.012, 3.688, 22.092], [3.062, 3.688, 18.98], [3.018, 7.672, 23.308], [5.006, 9.663, 25.159], [5.015, 9.661, 20.863], [3.012, 9.661, 22.076], [5.009, 7.676, 22.085], [3.034, 7.633, 18.979], [-7.298, 9.299, 16.203], [-4.641, 8.618, 16.268], [-9.282, 7.304, 16.273], [-6.63, 6.632, 16.218], [-3.97, 5.966, 16.221], [-1.329, 5.315, 16.221], [1.324, 4.663, 16.211], [-5.962, 3.983, 16.264], [-3.311, 3.319, 16.226], [-0.657, 2.66, 16.272], [1.986, 1.994, 16.214], [-0.002, -0.004, 16.27], [-6.862, 10.847, 13.922], [-8.19, 6.198, 13.922], [-8.854, 8.854, 13.922], [-6.198, 8.19, 13.922], [-3.542, 7.526, 13.922], [-0.885, 6.862, 13.922], [-2.214, 2.214, 13.922], [-5.534, 5.534, 13.922], [-2.878, 4.87, 13.922], [-0.221, 4.206, 13.922], [2.435, 3.542, 13.922], [0.443, 1.55, 13.922], [-10.404, 8.412, 11.666], [-7.748, 7.748, 11.666], [-8.412, 10.404, 11.666], [-5.755, 9.74, 11.666], [-7.084, 5.091, 11.666], [-4.427, 4.427, 11.666], [-1.771, 3.763, 11.666], [-5.091, 7.084, 11.666], [-2.435, 6.419, 11.666], [0.221, 5.755, 11.666], [-1.107, 1.107, 11.666], [0.885, 3.099, 11.666], [1.992, 1.992, 9.406], [-7.305, 9.297, 9.406], [0.0, 0.0, 9.406], [-9.297, 7.305, 9.406], [-6.641, 6.641, 9.406], [-3.984, 5.977, 9.406], [-1.328, 5.313, 9.406], [-4.648, 8.633, 9.406], [-5.977, 3.984, 9.406], [-3.32, 3.32, 9.406], [-0.664, 2.656, 9.406], [1.328, 4.648, 9.406], [2.435, 3.542, 7.102], [-6.862, 10.847, 7.102], [0.443, 1.55, 7.102], [-8.854, 8.854, 7.102], [-6.198, 8.19, 7.102], [-3.542, 7.526, 7.102], [-0.885, 6.862, 7.102], [-8.19, 6.198, 7.102], [-5.534, 5.534, 7.102], [-2.878, 4.87, 7.102], [-0.221, 4.206, 7.102], [-2.214, 2.214, 7.102]]}}], "notes_on_the_results": {"notes": ["in the slab's own method the sheet's conduction edge lies at −0.05 eV from the Fermi level, so with 0.1 eV of smearing electrons enter that band and hold the Fermi level there; the electron barrier uses HSE06's edge with its spin–orbit shift, which lies at −0.16 eV from that one", "a negative electron barrier means that there is none, and its size is overstated, by up to 0.16 eV, since in the slab's own method, which has no spin–orbit coupling, that band begins to fill so much later", "some of the sheet's atoms lie about a bond's length from the contact's, so mixed states may lie in its gap"]}, "run_times": ["starting structure from the learned potential PET-MAD, 2 runs (78 to 90 atoms): 42 to 48 s each on 16 vCPUs (AMD EPYC).", "r²SCAN+rVV10 relaxation in our DFT code, 2 runs (78 to 90 atoms): 912 to 1,485 s each on 16 vCPUs (Intel Xeon).", "r²SCAN+rVV10 single point in our DFT code, 2 runs (78 to 90 atoms): 180 to 190 s each on 60 vCPUs (AMD EPYC, Intel Xeon).", "r²SCAN+rVV10 single points on the whole and its two parts in our DFT code, 2 runs (78 to 90 atoms): 276 to 389 s each on 16 vCPUs (AMD EPYC).", "HSE06 run on the free sheet of BiOI for its spin–orbit shifts, without the coupling, started from r²SCAN, in our DFT code (6 atoms): 30 s on 16 vCPUs (Intel Xeon).", "HSE06 run on the free sheet of BiOI for its spin–orbit shifts, with the coupling, started from r²SCAN, in our DFT code (6 atoms): 369 s on 16 vCPUs (Intel Xeon)."]}